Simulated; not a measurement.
{"formula": "CaAgAlF6", "space_group": "P-31c", "property": "refractive index and optical absorption", "method": {"name": "r²SCAN by independent particles, moved to HSE06's gap, without excitons, local fields, phonons or spin–orbit coupling", "program": "dft", "known_error": "In our tests on 54 crystals with direct gaps over 1.2 eV, it missed the refractive index measured below the gap by 3% on average, while Abbe numbers were about a quarter too high, and absorption near the edge was often only half the measured."}, "notes": ["The onsets rest on HSE06's gap, which is too narrow in such halides, and leave out excitons, which lower a real edge and so take back part of that error. In our tests on five, that gap lay from 1.5 eV under the measured edge of absorption to 0.3 above it.", "The remaining notes are on the crystal's structure and ground state.", "r²SCAN puts Cu's and Ag's filled d levels too high, so such a compound's gap is typically 1 to 2 eV too narrow, and can close."], "caution": "Some of these results are doubtful; see the notes after them.", "structure": {"cell": {"a": 5.589, "c": 9.226}, "sites": [["Ag", "2b", 0, 0, 0], ["Ca", "2c", "1/3", "2/3", 0.25], ["Al", "2d", "2/3", "1/3", 0.25], ["F", "12i", 0.0593, 0.4028, 0.6401]], "relaxed_in": "r²SCAN", "starting_structure": "a calculated one from the Alexandria database"}, "values": {"refractive_index_at_long_wavelengths": 1.45, "electronic_permittivity": 2.11, "refractive_index_at_589_nm": 1.46, "refractive_index_at_589_nm_by_polarisation": {"across c": 1.47, "along c": 1.45}, "birefringence_at_long_wavelengths": 0.019, "birefringence_at_589_nm": 0.02, "abbe_number": 87, "onset_of_direct_absorption_at_1_per_μm_eV": 5.89, "onset_above_band_gap_eV": 0.76, "onset_of_direct_absorption_at_10_per_μm_eV": 8.47, "direct_absorption_at_589_nm_per_μm": 0, "efficiency_of_an_ideal_solar_cell_0.5_μm_thick_by_direct_absorption_percent": 0.0}, "ground_state": {"method": "r²SCAN", "program": "dft", "energy_above_hull_meV_per_atom": 61, "magnetic_order": "none"}, "notes_on_the_results": {"notes": ["Every transition is moved up by 1.59 eV, which makes the least direct gap 5.14 eV, as in HSE06. That is also its band gap.", "The transition across r²SCAN's least direct gap, at Γ, is forbidden or nearly so: its Kane energy 2|p|²/m is under 0.01 eV. The first transition at that point whose mean Kane energy is 1 eV or more lies 3.02 eV higher.", "Direct absorption that is under 1 per μm, but can still matter in a thick piece, begins at the least direct gap of 5.14 eV.", "The polarisations' onsets lie close together: their spread, from where one reaches 1 per μm to where all do, is 0.07 eV.", "Up to 12 eV, the mean ε₂, smoothed, has a peak of 1.6 at 9.7 eV.", "Spin–orbit coupling, which is left out, narrows the band gap by 0.10 eV, and may move the onsets by as much."]}, "run_times": {"this_property": ["HSE06 single point with band energies (18 atoms, 32 k-points, bands at 2 k-points): 21 s on 16 vCPUs (AMD EPYC).", "r²SCAN single point with independent-particle optics, 2 runs (18 atoms, 75 k-points): 13 s (1 k-point for the optics, 42 empty bands) and 5.9 min (64 empty bands) on 4 vCPUs (AMD EPYC).", "Together these used 30 vCPU-minutes."]}}